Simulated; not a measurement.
{"formula": "C2H8Li2N8O8", "space_group": "C2/c", "property": "Bader charges", "method": {"name": "r²SCAN+rVV10, with Bader's analysis of the density", "program": "our DFT code", "known_error": "In our tests on over 100 crystals, our DFT code's and VASP's mean charges of an element differed by 0.01 e in the median, and by about 0.3 e at most, in perchlorates, where our DFT code's match a calculation with all the electrons."}, "notes": ["Sites are numbered by element in the order of the structure's list, and are given only where an element's atoms differ by 0.05 e or more.", "A Bader charge is not an oxidation state: in a salt it's usually smaller, and in an alloy it also counts how the atoms share the space.", "Our own script averages the atoms' charges, and gives any maximum of the density on a bond between two like atoms of a non-metal or metalloid to those atoms.", "The remaining notes are on the crystal's structure and ground state.", "The gap in r²SCAN+rVV10 is typically 20 to 30% too narrow, by our tests."], "values": {"mean_charges_e": {"Li": 0.91, "C": 1.55, "O": -0.93, "N": -0.31, "H": 0.62}, "charges_of_unlike_sites_e": {"O1": -1.27, "O2": -0.56, "O3": -0.59, "O4": -1.28, "N1": 0.62, "N2": -0.65, "N3": -0.56, "N4": -0.66}, "mean_basin_volumes_Å3": {"Li": 3.1, "C": 4.9, "O": 16.1, "N": 10.5, "H": 2.0}}, "structure": {"cell": {"a": 6.087, "b": 14.626, "c": 11.229, "beta": 101.27}, "sites": [["Li", "8f", 0.0833, 0.0284, 0.1339], ["C", "8f", 0.16, 0.2395, 0.188], ["O", "8f", 0.0934, 0.0892, 0.5404], ["O", "8f", 0.1047, 0.2999, 0.5497], ["O", "8f", 0.1148, 0.4017, 0.8943], ["O", "8f", 0.2241, 0.0097, 0.8147], ["N", "8f", 0.0615, 0.3196, 0.9048], ["N", "8f", 0.0764, 0.1597, 0.216], ["N", "8f", 0.0807, 0.321, 0.2208], ["N", "8f", 0.1672, 0.2483, 0.8711], ["H", "8f", 0.0079, 0.1372, 0.5708], ["H", "8f", 0.1463, 0.4722, 0.6515], ["H", "8f", 0.2186, 0.1215, 0.5169], ["H", "8f", 0.2141, 0.4285, 0.1883]], "relaxed_in": "r²SCAN+rVV10", "starting_structure": "a measured one from the Crystallography Open Database"}, "ground_state": {"method": "r²SCAN+rVV10", "program": "our DFT code", "energy_above_hull_meV_per_atom": 416, "magnetic_order": "none"}, "run_times": {"this_property": ["Our DFT code, r²SCAN+rVV10 single point with Bader charges (56 atoms, 96 k-points): 28 s on 16 vCPUs (AMD EPYC)."]}}